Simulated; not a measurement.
{"formula": "Sc3Zr2S8", "space_group": "C2/m", "property": "electric field gradients and quadrupole couplings", "method": {"name": "r²SCAN", "program": "dft", "known_error": "In our tests on 74 crystals, 83 quadrupole couplings of various elements lay typically 10% from the measured ones, and within 25% four times in five, though small ones can be far off."}, "notes": ["The gradients are for atoms at rest. Vzz is the tensor's principal value of largest size. A coupling is the size of eQVzz/h, for the isotope's tabulated quadrupole moment Q (Stone, IAEA, INDC(NDS)-0833, 2021). A site's number counts its element's sites in the structure's order."], "caution": "Some of these results are doubtful; see the notes after them.", "values": {"sites": {"Sc1": {"Vzz_1e21_V_per_m2": -3.11, "asymmetry": 0.22, "Vzz_axis": "at 20° to its shortest bond (to S)", "isotope": "45Sc", "quadrupole_coupling_size_MHz": 16.5, "highest_NQR_line_MHz": 3.52}, "Sc2": {"Vzz_1e21_V_per_m2": 2.82, "asymmetry": 0.13, "Vzz_axis": "towards a neighbouring S", "isotope": "45Sc", "quadrupole_coupling_size_MHz": 15.0, "highest_NQR_line_MHz": 3.21}, "Zr": {"Vzz_1e21_V_per_m2": -2.54, "asymmetry": 0.42, "isotope": "91Zr", "quadrupole_coupling_size_MHz": 10.8, "highest_NQR_line_MHz": 3.14}, "S1": {"Vzz_1e21_V_per_m2": 3.0, "asymmetry": 0.08, "isotope": "33S", "quadrupole_coupling_size_MHz": 5.03, "highest_NQR_line_MHz": 2.52}, "S2": {"Vzz_1e21_V_per_m2": 1.34, "asymmetry": 0.6, "isotope": "33S", "quadrupole_coupling_size_MHz": 2.24, "highest_NQR_line_MHz": 1.19}, "S3": {"Vzz_1e21_V_per_m2": -3.71, "asymmetry": 0.51, "isotope": "33S", "quadrupole_coupling_size_MHz": 6.23, "highest_NQR_line_MHz": 3.25}}}, "structure": {"cell": {"a": 12.046, "b": 7.419, "c": 6.315, "beta": 91.31}, "sites": [["Sc", "2a", 0, 0, 0], ["Sc", "4h", 0, 0.2514, 0.5], ["Zr", "4i", 0.2692, 0, 0.006], ["S", "4i", 0.12, 0, 0.6763], ["S", "4i", 0.3868, 0, 0.3314], ["S", "8j", 0.1323, 0.236, 0.169]], "relaxed_in": "r²SCAN", "starting_structure": "a calculated one from the Alexandria database"}, "ground_state": {"method": "r²SCAN", "program": "dft", "energy_above_hull_meV_per_atom": 79, "magnetic_order": "none"}, "notes_on_the_results": {"notes": ["At Zr, S1, S2 and S3, a coarser mesh of k-points may change the gradient by up to a quarter, or by 0.04 × 10²¹ V/m² where it is small."]}, "run_times": {"this_property": ["r²SCAN single point with electric field gradients, 2 runs (13 atoms): 10 s (320 k-points) and 18 s (672 k-points) on 16 vCPUs (AMD EPYC)."]}}